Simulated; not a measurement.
{"film": "amorphous In–Ga–Zn oxide (In:Ga:Zn = 1:2:1)", "defect": "one added H", "method": "Plane-wave PAW DFT in VASP 6.6.1, with the potentials In_d, Ga_d_GW, Zn, O and H, at 450 eV, in a periodic amorphous cell of about 72 metal atoms, made self-consistent at the one k-point (¼, ¼, ¼). Each run begins with a rough one in PBEsol, which in a charged cell gives a BRMIX warning, as it starts from neutral atoms. Every run is a single point at a structure that r²SCAN relaxed in our DFT code, in a cell that a learned potential had quenched. A defect's structure is a minimum from a search about one site. It needn't be the lowest there, nor its charge the stable one. The cell has one defect for about 100 O, and a uniform background cancels any charge. Its O are matched to the perfect film's by the least movement, which also names any vacant site, and a distance from the defect is from the nearest of that site and its H. r²SCAN and LAK are meta-GGAs, and HSE06 is a screened hybrid. A shift is a core electron's binding energy, as XPS sees it, less its element's mean in the perfect cell. An initial-state shift has no hole, and is that of the depth of r²SCAN's 1s level, for the metals too. A shift with the hole comes from the cost in total energy of taking an electron from one atom's O 1s, In 3d, Ga 2p or Zn 2p shell and out of the cell, while the valence electrons relax, without spin, and the atoms and the other core electrons are held. That cost less the 1s level's depth is set against its mean over eight O, or two atoms of that metal, drawn at random from the perfect cell, and the difference is added to the initial-state shift. A defect's cell is aligned with the perfect one on the levels of the half of the atoms that lie furthest from the defect. The atoms described are any hydroxyl's O, the nearest metal to any H on metal and, where electrons are trapped, the nearby metal or pair of metals whose spheres gain most s electrons in r²SCAN. Beside an H, those must also match the metals that hold the electrons in our DFT code. If that leaves no O or no metal, the most changed one is added, which is that within 4 Å whose 1s level the defect moves most, up or down. In, Ga and Zn count as bonded to O within 2.65, 2.35 and 2.5 Å, and to H within 2.45, 2.2 and 2.25, and H to O within 1.3.", "film's_making": "The film is modelled by 8 cubic, periodic and stoichiometric cells of 171 atoms, with no surface and no hydrogen of their own. A learned potential cooled each from a melt, at 10 K/ps from 1,900 to 700 K, at no pressure. r²SCAN relaxed the cells to zero pressure, though a cube keeps a shear stress of about 1 GPa, and aged them: it put a vacancy (neutral, and +2) or a proton at each O, or a hydride beside each metal atom, relaxed, undid that and relaxed again, and kept any form that was over 0.04 eV lower with no O–O or metal–metal bond. A wider search can still find lower ones. A sputtered or ALD film isn't made so, and its structure may differ.", "known_errors": "An initial-state shift can have the wrong sign beside a defect: in our first 450 or so defects, r²SCAN's hole added 0.4 to 1.0 eV at a hydroxyl, and took 0.3 to 1.0 eV from a metal with trapped electrons, 0.2 ± 0.1 from a hydride's metal and 0.1 ± 0.2 from an O beside a vacancy. Beside a charged defect that was alone, with no free carriers, the shifts would be roughly 0.2 eV higher for each positive charge and lower for each negative one, which can be 100% of them, and that isn't added. The few drawn atoms leave the zero of the shifts with a hole unsure by about 0.04 eV, or 8% of a shift of 0.5 eV. In five defects' cells, a cutoff of 600 eV or four k-points moved r²SCAN's shifts by at most 0.01 eV, or 2% of their mean size. Between gases, such shifts were within about 5% of those of PySCF with all electrons, though each metal had only two or three gases. No larger cell was tried, and no second code has repeated a film.", "lab_check": "Against hydroxyls' measured O 1s shifts in eight crystalline hydroxides and oxyhydroxides, r²SCAN's were 14% (0.16 eV) off on average, mostly too small, which passes our bar of 25%. LAK's and HSE06's were 12% off. In amorphous InGaZnO₄, ZnGa₂O₄ and ZnAl₂O₄, seven separations of O 1s from a metal's line, less the same in that metal's own oxide, were 92% (0.23 eV) off in r²SCAN, which misses that bar, though the sources themselves scatter by 0.1 to 0.3 eV. The shifts of metal–metal bonds in GaSe and InSe had the right sign and were 33% too small, but are too few for a test. No shift at a vacancy or a hydride was checked.", "series": "XPS shifts: added H atoms in amorphous In–Ga–Zn oxide (In:Ga:Zn = 1:2:1)", "cell": {"name": "cell 5, site 161", "atoms_with_no_defect": "In18 Ga36 Zn18 O99", "side_Å": 13.03, "film's_density_g/cm³": 5.66}, "charge": "+1", "hydrogen_is": "a hydroxyl", "atoms_within_4_Å_of_the_defect_or_described_below,_by_their_numbers_in_this_cell,_xyz_in_Å": "H 171: 0.00 0.00 0.00; O 153: 0.03 -0.75 -0.62; Ga 31: 1.46 -1.92 -0.20; O 103: -1.73 1.70 0.63; Ga 53: -1.69 -1.42 -1.23; Zn 55: -1.27 2.06 -1.54; O 77: 2.81 -0.84 0.28; O 125: -2.51 0.36 -1.55; O 149: 0.87 1.62 2.35; O 148: -0.72 -0.93 2.77; O 130: -2.74 -1.40 0.35; In 13: -1.19 1.14 2.68; Ga 52: -3.12 0.47 0.36; O 82: 0.91 -2.97 1.25; O 85: -1.06 -3.34 -0.84; Ga 27: 0.66 -2.09 2.87; O 117: 0.28 2.64 -2.60; O 161: 1.74 -2.87 -1.70; Zn 70: -2.46 -1.77 2.38; O 159: -1.56 -1.89 -3.00; O 169: -3.11 0.20 2.39; O 112: 3.00 1.64 -1.96", "atoms": [{"line": "O 1s of atom 153", "is": "a hydroxyl's O", "neighbours_(and_how_many_O_each_metal_has)": "Ga at 1.90 Å (4 O), Ga at 1.95 Å (5 O); H at 0.967 Å", "from_the_defect_Å": 0.97, "in_the_perfect_film": "Ga at 1.84 Å (4 O), Ga at 1.88 Å (5 O), Zn at 2.03 Å (4 O)", "moved_from_there_Å": 0.33, "initial-state_shift_in_r²SCAN_eV": 1.29, "of_which_the_change_from_the_perfect_film_eV": 1.42, "shift_with_the_hole_eV": {"r²SCAN": 2.2, "LAK": 2.33, "HSE06": 2.24}}, {"line": "Ga 2p of atom 31", "is": "the most changed metal within 4 Å", "neighbours": "O at 1.79, 1.80, 1.88 and 1.90 Å; nearest metal Ga at 3.12 Å", "from_the_defect_Å": 2.42, "in_the_perfect_film": "O at 1.81, 1.83, 1.84 and 1.91 Å; nearest metal Ga at 3.12 Å", "moved_from_there_Å": 0.34, "initial-state_shift_in_r²SCAN_eV": 0.27, "of_which_the_change_from_the_perfect_film_eV": 0.39, "shift_with_the_hole_eV": {"r²SCAN": 0.35, "LAK": 0.33, "HSE06": 0.36}}], "other_atoms_within_4_Å": {"columns": "the atom (and its neighbours), its distance from the defect in Å, its initial-state shift in r²SCAN, and the change in that from the perfect film, in eV", "rows": ["O 103 (InGa2Zn) 2.51 0.50 -0.11", "Ga 53 (5 O) 2.53 0.08 0.38", "Zn 55 (5 O, was 4 O) 2.87 0.30 -0.30", "O 77 (InGaZn) 2.95 0.20 0.19", "O 125 (InGa2Zn) 2.98 0.04 0.14", "O 149 (In3) 2.99 -0.53 0.05", "O 148 (InGaZn) 3.01 -0.49 0.06", "O 130 (Ga3Zn) 3.10 -0.04 0.01", "In 13 (6 O) 3.14 -0.33 -0.02", "Ga 52 (5 O) 3.17 0.03 -0.03", "O 82 (Ga3) 3.35 0.83 0.30", "O 85 (InGa2, was In2Ga2) 3.60 0.11 0.09", "Ga 27 (4 O) 3.61 -0.29 0.10", "O 117 (InGaZn) 3.72 -0.07 -0.28", "O 161 (InGa2) 3.76 0.15 0.23", "Zn 70 (5 O) 3.85 -0.19 -0.04", "O 159 (InGaZn) 3.88 -0.41 0.14", "O 169 (InGa2Zn) 3.93 0.12 0.03", "O 112 (InGaZn) 3.94 -0.38 0.02"]}, "initial-state_shifts_in_r²SCAN_of_the_cell's_98_O_other_than_a_hydroxyl's": {"mean_change_from_the_perfect_film_of_the_13_within_4_Å_eV": 0.07, "greatest_eV": {"here": 1.04, "at_the_same_sites_in_the_perfect_film": 1.03}, "number_over_+0.8_eV": {"here": 5, "at_the_same_sites_in_the_perfect_film": 4}}, "rough_addition_to_the_shifts_beside_the_defect_if_it_were_alone,_with_no_background_or_free_carriers,_as_a_point_charge_in_the_film's_calculated_static_permittivity_eV": 0.21, "mean_seconds_for_one_hole_on_16_vCPUs,_with_the_last_two_starting_from_r²SCAN's_orbitals": {"the start in PBEsol": 322, "r²SCAN": 505, "LAK": 516, "HSE06": 3287}, "run_times": ["r²SCAN ground state, with core levels and field gradients, in VASP, 2 runs (171 to 172 atoms): 551 to 960 s each on 16 vCPUs (AMD EPYC, Intel Xeon).", "single points with a core hole in r²SCAN, then LAK, then HSE06, in VASP, 2 runs (172 atoms): 3,463 to 5,798 s each on 16 vCPUs (AMD EPYC, Intel Xeon).", "LAK ground state, with core levels and field gradients, in VASP (172 atoms): 860 s on 16 vCPUs (AMD EPYC).", "HSE06 ground state, with core levels and field gradients, in VASP (172 atoms): 3,760 s on 16 vCPUs (AMD EPYC)."]}